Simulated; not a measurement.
{"formula": "Pb2Nb2O3(SeO3)4", "space_group": "C2/c", "property": "relaxed structure and ground state", "method": {"name": "r²SCAN", "program": "VASP 6.6.1", "in_general": "The crystal is relaxed with density functional theory in VASP, a plane-wave PAW code, using r²SCAN, a meta-GGA functional, with spin. DFT starts from a learned potential's guess (PET-MAD or PET-OMat) where that lies near the starting structure, and from the starting structure too where the guess goes far. A few collinear magnetic orders are tried wherever a moment survives, and the relaxation keeps the starting symmetry unless such an order lowers it. All this is at 0 K, for perfectly ordered crystals, without zero-point energy, spin–orbit coupling, a Hubbard U or long-range dispersion forces. VASP gives the energies, forces and stresses, and our own optimiser moves the atoms and the cell, with the stress corrected for the finite cutoff.", "caveats": ["Spin–orbit coupling, which is left out, may narrow this gap. In our tests on 186 insulators with lead, pooled over methods from PBE and r²SCAN to hybrids and G₀W₀, it took 0.3 eV off the gap in the median, and up to 1.4."]}, "structure": {"cell": {"a": 26.687, "b": 7.072, "c": 7.703, "beta": 94.4}, "sites": [["Pb", "8f", 0.2032, 0.1111, 0.3122], ["Nb", "8f", 0.0711, 0.4924, 0.2388], ["Se", "8f", 0.0795, 0.0755, 0.5144], ["Se", "8f", 0.1889, 0.391, 0.9384], ["O", "4e", 0, 0.4976, 0.25], ["O", "8f", 0.0748, 0.2285, 0.6892], ["O", "8f", 0.0756, 0.2241, 0.336], ["O", "8f", 0.0753, 0.4263, 0.0149], ["O", "8f", 0.1405, 0.0207, 0.5307], ["O", "8f", 0.1485, 0.4962, 0.2865], ["O", "8f", 0.217, 0.2341, 0.8125], ["O", "8f", 0.2341, 0.4375, 0.4505]], "relaxed_in": "r²SCAN", "starting_structure": "a measured one from the Crystallography Open Database", "before_relaxation": {"space_group": "C2/c", "cell": {"a": 26.493, "b": 7.001, "c": 7.686, "beta": 94.5}, "sites": [["Pb", "8f", 0.2024, 0.1119, 0.3125], ["Nb", "8f", 0.071, 0.4913, 0.2371], ["Se", "8f", 0.0787, 0.0733, 0.5139], ["Se", "8f", 0.1888, 0.391, 0.938], ["O", "4e", 0, 0.4969, 0.25], ["O", "8f", 0.074, 0.2281, 0.6875], ["O", "8f", 0.0751, 0.2215, 0.3364], ["O", "8f", 0.0747, 0.4265, 0.0152], ["O", "8f", 0.1396, 0.0171, 0.532], ["O", "8f", 0.1481, 0.4935, 0.2856], ["O", "8f", 0.2171, 0.2339, 0.8131], ["O", "8f", 0.2345, 0.4374, 0.4517]]}}, "values": {"volume_Å3_per_atom": 15.76, "density_g_per_cm3": 5.3, "formation_energy_eV_per_atom": -1.588, "cohesive_energy_eV_per_atom": 4.66, "band_gap_eV": 3.05, "least_direct_gap_eV": 3.08, "magnetic_order": "none"}, "measured": ["Measured at an unlisted temperature: a = 26.493 Å, b = 7.001 Å, c = 7.686 Å and β = 94.50° (Li et al., Inorganic Chemistry, 2010; COD 4315915). The relaxed volume is 2.0% larger. In the measured cell, the relaxed fractional coordinates put every atom within 0.04 Å of its measured place."], "notes_on_the_results": {"notes": ["Relaxed Pb₂Nb₂O₃(SeO₃)₄: space group C2/c, 46 atoms in the primitive cell, 15.76 Å³ per atom, 5.30 g/cm³", "Neighbours: Pb has 7 O at 2.41 to 2.99 Å [1 more O at 3.09 Å]. Nb has 6 O at 1.80 to 2.20 Å [NbO₆ octahedron, uneven bonds, angles 81 to 101°]. Se1 and Se2 have 3 O at 1.67 to 1.74 Å [SeO₃ trigonal pyramid]. O1 has 2 Nb at 1.91 Å (178° apart). O2, O3 and O6 have 1 Se at 1.72 to 1.74 Å and 1 Nb at 2.01 to 2.07 Å (Se–O–Nb 134 to 149°). O4 has 2 Nb at 1.80 and 2.20 Å (149° apart). O5 and O7 have 1 Se at 1.67 to 1.69 Å and 2 Pb at 2.47 to 2.80 Å. O8 has 1 Se at 1.71 Å and 3 Pb (1 at 2.41, 1 at 2.65 and 1 at 2.99 Å). The shortest Nb–Nb distance is 3.81 Å.", "Formation energy: −1.588 eV per atom, from fcc Pb (space group Fm-3m), bcc Nb (space group Im-3m), trigonal Se (space group P3_121) and O₂ molecules.", "Magnetism: no moments survive from a start with parallel spins.", "Band gap (r²SCAN): 3.05 eV, indirect, from a point near k = (0.5, 0.39, −0.11) to a point near k = (0, 0.28, 0.06). At their nearest, the two edges' k-points lie 0.16 Å⁻¹ apart. The least direct gap is 3.08 eV, at a point near k = (0.17, 0.33, −0.06). Spin–orbit coupling, which is left out, may narrow this gap. In our tests on 186 insulators with lead, pooled over methods from PBE and r²SCAN to hybrids and G₀W₀, it took 0.3 eV off the gap in the median, and up to 1.4. Here k is in the reciprocal axes of the conventional cell."]}, "run_times": {"this_calculation": ["The learned potential PET-MAD, first guess at the structure, which DFT may not use (46 atoms): 17 s on 4 vCPUs (AMD EPYC).", "VASP, r²SCAN single point, 2 runs (46 atoms): 7.0 min (9 k-points, spin-polarised, light settings) and 13 min (36 k-points) on 16 vCPUs (AMD EPYC).", "The learned potential PET-OMat, finite-difference Hessian to precondition DFT's relaxation (46 atoms): 16 s on 4 vCPUs (AMD EPYC).", "VASP, r²SCAN relaxation (46 atoms, 9 k-points, 5 steps): 22 min on 16 vCPUs (AMD EPYC).", "VASP, r²SCAN single point with band energies (46 atoms, 15 k-points, bands at 74 k-points): 48 min on 16 vCPUs (AMD EPYC).", "Together these used 24 vCPU-hours."]}}